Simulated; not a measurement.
{"formula": "Sc3Mg3Rh2", "space_group": "P-62m", "property": "optical response and colour of a metal", "method": {"name": "r²SCAN", "program": "dft", "known_error": "In our tests on 21 metals, its reflectance near 633 nm missed the measured one by 4 percentage points in the median, but by 19 to 28 in copper, TiN and AuAl₂, and in an earlier test by 38 in VN."}, "notes": ["The spectrum is that of independent particles, without local fields or spin–orbit coupling. The free electrons' damping isn't calculated, but taken as 0.1 eV. The transitions between bands are smeared by 0.1 eV, and their lifetimes, which would smooth peaks and dips, are left out.", "A reflectance is a flat surface's at normal incidence, and the colour is that of its mirror reflection in daylight. They and ε are means over polarisations. The film is free-standing and has that mean ε, and the sunlight is AM1.5G. The sphere is far smaller than the wavelength, and a value for a range is a mean over photon energy. The dip is the lowest clear local minimum from 390 to 750 nm, and its place is only rough.", "The lowest plasmon is taken as the first energy at which ε₁ rises through zero with an ε₂ under 2, or under 5 if that zero is sharp. The strongest peak of energy loss can lie far higher. Over 8 eV ε₁ often grazes zero, so the plasmon can be many eV wide, and another zero could have counted. Its energy hasn't been tested against measurement."], "structure": {"cell": {"a": 7.532, "c": 3.219}, "sites": [["Sc", "3f", 0.4271, 0, 0], ["Mg", "3g", 0.7687, 0, 0.5], ["Rh", "2d", "1/3", "2/3", 0.5]], "relaxed_in": "r²SCAN", "starting_structure": "a calculated one from the Alexandria database"}, "values": {"unscreened_plasma_energy_of_free_electrons_eV": 3.33, "least_unscreened_plasma_energy_over_polarisations_eV": 3.16, "polarisation_of_plasmon_and_onset": "none, as they are those of the mean ε", "lowest_plasmon_eV": 11.79, "interband_onset_eV": null, "reflectance_percent": {"450 nm": 50, "550 nm": 56, "633 nm": 59, "650 nm": 60}, "permittivity_at_633_nm": {"ε1": -6.1, "ε2": 15}, "dip_in_reflectance": {"wavelength_nm": 400, "reflectance_percent": 43}, "interband_ε2": {"0.5 eV": 89, "0.75 eV": 52, "1 eV": 43, "1.25 eV": 28, "1.5 eV": 20, "2 eV": 15, "3 eV": 9.8, "5 eV": 6.2}, "plasmonic_quality_−ε1/ε2_at_633_nm": 0.4, "colour_CIELAB": {"L*": 79, "a*": -1, "b*": 6, "C*": 6}, "sunlight_absorbed_by_an_opaque_piece_percent": 37, "daylight_through_a_10_nm_film_percent": 30, "width_of_hyperbolic_range_eV": 0.0, "absorption_of_a_small_sphere_in_water_um2_per_um3": {"400 to 700 nm": 21, "700 to 1350 nm": 5.4}, "mean_interband_ε2_from_800_to_2500_nm": 42}, "ground_state": {"method": "r²SCAN", "program": "dft", "energy_above_hull_meV_per_atom": 61, "magnetic_order": "none"}, "notes_on_the_results": {"notes": ["The free electrons' plasma energy is 3.33 eV (3.4 across c and 3.2 along c). With the transitions between bands, the lowest plasmon lies at 11.79 eV, where the mean ε₁ rises through zero and ε₂, with the free electrons' part, is 0.65.", "Up to 8 eV, the mean ε₂ of the transitions between bands has a local peak of 13 at 3.4 eV. It is already over 1 at 0.3 eV, the lowest energy that is looked at, so no onset is given. A clear window, in which it stays under 1 just above the plasmon, is looked for only where the plasmon lies under 5 eV.", "At 633 nm, depending on the polarisation, it reflects 61% across c and 54% along c, a contrast of 7 points.", "The absorption of a small sphere of it in water has no strong, clear peak between 0.5 and 5 eV, but rises to 84 μm² per μm³ by 5 eV. The sphere's plasmon needs ε₁ near −3.5 and a small ε₂.", "From 3.11 eV to 3.21 eV, ε₁ is negative for one polarisation and positive for another. But to count as hyperbolic it has to be larger in size than ε₂ in both, and no such range is 0.05 eV wide. Within that stretch it comes nearest at 3.16 eV, where ε is −0.43 + 9.6i across c and 0.18 + 13i along c."]}, "run_times": {"this_property": ["r²SCAN single point with independent-particle optics (8 atoms, 504 k-points, 121 bands, k·p interpolation between the k-points): 1.7 min on 4 vCPUs (AMD EPYC)."]}}